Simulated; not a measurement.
{"formula": "Na2Li(NH2)3", "space_group": "P4_2/m", "property": "point defect", "of": {"defect": "Li vacancy"}, "method": {"name": "r²SCAN supercell at one k-point, searched from several starting structures in PBEsol, corrected for its size, and set against HSE06's band edges", "program": "VASP 6.6.1, with our DFT code for the band edges and the permittivity, and pydefect 0.10.1 for the correction", "known_error": "This sort of defect wasn't checked systematically, but donors' levels deeper than 0.1 eV were 0.4 eV from measured ones on average, and anion vacancies' 0.6 eV, and localised holes were up to 0.8 eV too deep; formation energies were 0.5 eV off for Schottky and Frenkel pairs, nearly all in halides, and a like calculation of neutral oxygen vacancies was 0.8 eV off."}, "notes": ["Charges from +1 to −1 were calculated, in a supercell of 96 atoms whose images lie 8.8 Å apart. There, at one mean-value k-point, away from Γ, VASP relaxed six defect structures with PBEsol, and then, with r²SCAN, the best at each charge that the defect held. A relaxation stops, often at its first step in the second functional, once it is predicted to gain under 4 meV more in the first or 8 meV in the second, and that gain is counted. One that runs out of steps may have up to 50 meV left. The size correction (after Kumagai and Oba) uses a static permittivity of 14.7 to 16.1 by axis.", "The remaining notes are on the crystal's structure and ground state.", "The gap in r²SCAN is typically 20 to 30% too narrow, by our tests."], "caution": "Some of these results are doubtful; see the notes after them.", "values": {"host_band_gap_eV": 3.99, "stable_charges": [0, -1], "further_charges_may_be_stable": true, "transition_levels": [{"charges": "0/-1", "above_valence_band_eV": 1.64, "below_conduction_band_eV": 2.35, "kind": "hole localised at the defect"}], "formation_energy_with_fermi_level_at_valence_band_top_eV": {"0": 2.08, "-1": 3.72}, "formation_energy_with_fermi_level_in_mid_gap_eV": 1.73, "growth_for_these_energies": {"chemical_potentials_from_elements_at_0_K_eV": {"Li": -1.01}, "in_equilibrium_with": ["solid NH₃ from the Materials Project", "solid NaH from the Materials Project", "solid LiNH₂ from the Materials Project"]}, "opposite_growth": {"chemical_potentials_from_elements_at_0_K_eV": {"Li": -0.6}, "in_equilibrium_with": ["solid NaH from the Materials Project", "solid LiNH₂ from the Materials Project", "solid Li₂NH from the Materials Project"], "adds_to_formation_energy_eV": 0.41}, "unpaired_electrons": {"0": 1, "-1": 0}, "capture_of_a_carrier": {"charge_before": 0, "captures": "electron", "zero_phonon_line_eV": 2.35, "relaxation_energy_eV": 1.18, "mean_phonon_energy_meV": 66, "huang_rhys_factor": 17.8, "classical_barrier_to_nonradiative_capture_eV": 0.29, "emission_peak_if_radiative_eV": 1.17, "emission_width_at_300_K_eV": 0.71}}, "structure": {"cell": {"a": 6.2, "c": 10.866}, "sites": [["Na", "2a", 0, 0, 0], ["Na", "2f", 0.5, 0.5, 0.25], ["Na", "4i", 0, 0.5, 0.1425], ["Li", "4j", 0.3578, 0.3473, 0], ["N", "4j", 0.2742, 0.6607, 0], ["N", "8k", 0.2015, 0.7236, 0.3389], ["H", "8k", 0.0557, 0.6554, 0.3586], ["H", "8k", 0.1652, 0.1627, 0.2266], ["H", "8k", 0.2432, 0.3082, 0.4263]], "relaxed_in": "r²SCAN", "starting_structure": "a calculated one from the Materials Project"}, "ground_state": {"method": "r²SCAN", "program": "our DFT code", "energy_above_hull_meV_per_atom": 0, "magnetic_order": "none"}, "notes_on_the_results": {"notes": ["Aligned by the mean electrostatic potential, HSE06's valence-band top lies 0.65 eV below r²SCAN's, and its conduction-band bottom 0.21 eV above r²SCAN's, whose gap is 3.13 eV with the supercell's settings. Unless it is said below, a deep level stays put while those edges move, so its depth changes by that edge's shift.", "At the level (0/−1) the hole is localised on a single N (one with 2 H and 4 Na neighbours). Its energy is taken from the orbital that it empties, in the distorted cell with that orbital filled, since r²SCAN would spread it out, and moves with the valence-band top from r²SCAN to HSE06. It isn't known whether the defect can turn positive, since no starting structure put a second hole into the first one's distortion.", "At a charge of −1, its 4 nearest N (at first 2.01 to 2.28 Å away) move about 0.2 Å outwards, and its 4 nearest H (at first 2.31 to 2.37 Å away) move about 0.2 Å inwards. At a charge of 0 the defect has the localised hole. 82% of its orbital is on one N. The N's 2 bonds to H, of 1.02 Å, hardly change, and its 4 bonds to Na, of 2.39 to 2.71 Å, change by between −0.07 and +0.65 Å. The N moves 0.41 Å relative to those neighbours.", "By these energies the crystal can't form from H₂ and N₂ at 1000 K and 1 bar (−0.71 eV for H and −1.03 eV for N), so the growth that needs the least of those gases is taken, whether or not it is the best.", "At a charge of 0 the defect can capture an electron from the conduction-band bottom, which frees 2.35 eV. The atoms then move, by 4.2 amu^½ Å in mass-weighted distance, and give 1.18 eV to phonons, so the emission peaks at 1.17 eV. Of that relaxation, 0.56 eV is the correction for the cell's size, mostly for the ions' polarisation beyond it. The motion and its forces are only those within the cell. By the forces that set off that motion, the phonons' mean energy is 66 meV, and so the Huang–Rhys factor is 18. That makes the band 0.66 eV wide at half its height in the cold, and 0.71 eV at 300 K. The two states' parabolas cross 0.29 eV up, which is the classical barrier to capture without light. Any error in HSE06's gap passes into these energies. Stiff modes rule the phonons' mean energy, so the Huang–Rhys factor is a lower bound. In our tests in GaN, this method's emission peaks were 0.15 to 0.9 eV too low.", "By this method a hole also traps itself in the perfect crystal, by 0.92 eV, so no more than the rest of its depth binds it to the defect.", "With the Fermi level less than 0.27 eV below the conduction-band bottom its energy is below zero, so it would form until it had pushed the Fermi level back.", "HSE06 often makes so wide a gap too narrow, by a few tenths of an eV or, in the widest, by over 2 eV, so levels may lie further from one edge or both than is given, and one just inside the true gap may be missed. The edges' error also passes into the formation energies of charged states, and of those with a shallow or localised carrier."]}, "run_times": {"this_property": ["Our DFT code, r²SCAN single point (48 atoms, 36 k-points): 14 s on 4 vCPUs (Intel Xeon).", "Our DFT code, HSE06 single point with band energies (48 atoms, 18 k-points, bands at 1 k-point): 89 s on 16 vCPUs (Intel Xeon).", "Our DFT code, r²SCAN single point with band energies (48 atoms, 75 k-points, bands at 4 k-points): 7 s on 16 vCPUs (Intel Xeon).", "Our DFT code, r²SCAN DFPT Γ-point phonons, permittivity and Born charges with their ground state (48 atoms, 36 k-points, further k-points of its own for the field's response): 76 s on 16 vCPUs (AMD EPYC).", "pydefect, finite-size charge corrections, 13 runs: 2 to 7 s each on 4 vCPUs (AMD EPYC), summing to 41 s.", "Its runs, timed or not, include those on the perfect crystal, and any on an element, but not those behind its hull of competing phases."]}}